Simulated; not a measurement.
{"formula": "Pr3ReO7", "space_group": "Cmcm", "property": "magnetic ordering temperature, exchange couplings and magnons", "method": {"name": "r²SCAN linear response, with a classical Monte Carlo", "program": "Our DFT code and UppASD 6.0.2"}, "notes": ["These values belong to the calculated collinear order, which may well not be the real one, and another order would have others.", "The spins are turned slightly, with all the electrons free to relax, and the energy is mapped on E = −Σ J e·e over pairs of unit vectors, so a positive J favours parallel spins.", "The model leaves out anisotropy, which can hold a collinear order against a small gain.", "The Curie–Weiss temperature is much rougher than an ordering temperature, and can have the wrong sign where couplings compete.", "A coupling's neighbours are the number of such pairs that an atom of its first site has, on average.", "With the same couplings, quantum spins S would have mean-field and Curie–Weiss temperatures (S + 1)/S times as large as these classical ones.", "The values leave out spin–orbit coupling.", "The remaining notes are on the crystal's structure and ground state.", "Pr is calculated as trivalent, with its 4f electrons held in the core, so their moment and levels are left out. Its PAW file is pslibrary's, regenerated with an added f projector that was set by agreement with VASP.", "Pr's filled 4f level can really lie above the anions' bands, and narrow the gap greatly.", "The ground state's values with spin–orbit coupling are our DFT code's without it, plus the changes that VASP finds in r²SCAN, since our DFT code can't add it with our PAW files that hold 4f electrons in the core.", "The magnetic orders were compared without spin–orbit coupling, which is strong on Re, and can change which is lowest.", "r²SCAN can choose the wrong magnetic order, or give one to a crystal that really has none."], "caution": "Some of these results are doubtful; see the notes after them.", "structure": {"cell": {"a": 11.023, "b": 7.46, "c": 7.688}, "sites": [["Pr", "4a", 0, 0, 0], ["Pr", "8g", 0.2202, 0.3084, 0.25], ["Re", "4b", 0, 0.5, 0], ["O", "4c", 0, 0.4243, 0.25], ["O", "8g", 0.1307, 0.0259, 0.25], ["O", "16h", 0.1244, 0.3168, 0.5384]], "relaxed_in": "r²SCAN", "starting_structure": "a measured one from the Crystallography Open Database"}, "values": {"neel_temperature_without_4f_moments_K": null, "mean_field_temperature_without_4f_moments_K": 281, "curie_weiss_temperature_without_4f_moments_K": -246, "model_keeps_the_order": false, "magnon_bandwidth_meV": null, "mean_spins_with_what_they_induce_μB": {"Re": 1.76}, "chief_couplings": [{"pair": "Re–Re", "distance_Å": 3.84, "neighbours": 2, "spins": "opposed", "J_meV": -34.0}, {"pair": "Re–Re", "distance_Å": 6.66, "neighbours": 4, "spins": "parallel", "J_meV": 0.17}, {"pair": "Re–Re", "distance_Å": 7.69, "neighbours": 2, "spins": "parallel", "J_meV": 2.1}, {"pair": "Re–Re", "distance_Å": 7.69, "neighbours": 8, "spins": "opposed", "J_meV": 0.0}]}, "ground_state": {"method": "r²SCAN", "program": "our DFT code", "energy_above_hull_meV_per_atom": 44, "magnetic_order_without_4f_moments": "antiferromagnetic"}, "notes_on_the_results": {"notes": ["In this calculation it is an insulator, with a gap of 0.46 eV. That is judged on a k-mesh, between whose points so narrow a gap may close. The 4f spins of Pr are left out, since those electrons are held in the core. So these results are for the other spins alone. In the real crystal the 4f spins couple to those, which can change the order, its temperature and its magnons, most where the other spins' own couplings are weak.", "All of one atom's couplings add up to: Re +72.6 meV. In such a sum each counts as positive where it favours this order. The model fades them out between 7 and 14 Å, and each sum is of the faded ones, though the chief couplings are given whole. In the model, parallel spins lie 68 meV per spin above this order, with the structure held.", "Cooled in UppASD, the model ends in a spiral or canted state, 0.06 meV per spin below this order. That gain is 0.2% of the cooled state's energy. In that state the Re–Re pairs at 6.66 Å that are parallel in this order have a mean cosine of +0.45, and the Re–Re pairs at 8.39 Å that are opposed in this order have a mean cosine of +0.58.", "In a classical Monte Carlo (UppASD) the cooled state orders at 24 K, against 281 K in mean field. Since that state isn't the collinear order that was calculated, only the mean-field figure, which is nearly the same for both, is given as a value. Its couplings of over a twentieth of the strongest join the spins only into chains. The Monte Carlo's figure then rests on what little holds the order together, and on the shape of the sample that was simulated, so it isn't given as a value. Whether and where the real crystal orders would also depend on quantum fluctuations and on the anisotropy, which is left out.", "The response is on a k-mesh of 90 points, with a smearing of 0.05 eV.", "The remaining notes are on the crystal's structure and ground state.", "Without a U, the gap in r²SCAN of a compound with moments on an open d shell can be several times too narrow."]}, "run_times": {"this_property": ["Our DFT code, r²SCAN single point (22 atoms, 48 k-points, spin-polarised, light settings): 9 s on 16 vCPUs (AMD EPYC).", "Our DFT code, r²SCAN single point with exchange couplings (22 atoms, 90 k-points, spin-polarised): 9.4 min on 16 vCPUs (Intel Xeon).", "UppASD, classical Heisenberg Monte Carlo temperature scan with the model's ground state and spin waves (2 spins and 82 couplings per cell, supercells of some thousands of spins): 2.1 min on 2 vCPUs (AMD EPYC).", "Together these used 2.6 vCPU-hours."]}}